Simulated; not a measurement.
{"material": "amorphous Ga₀.₉Ta₀.₁O₁.₆ on monolayer MoSe₂", "family": "amorphous insulators on monolayer channels", "design": {"channel": "MoSe2", "host": "Ga", "guest": "Ta", "share": 0.1, "nitrogen": 0}, "what": "one periodic stack of amorphous Ga₀.₉Ta₀.₁O₁.₆ and monolayer MoSe₂, with two interfaces", "formula": "Ga49Mo12Ta5H8O90Se24", "method": "A stack is periodic, with one perfect trigonal prismatic sheet of 12 formula units between the two faces of a film of the insulator. The film was melted and quenched alone by the learned potential PET-MAD, with every mass set to 25 u, and four hydrogens on each face, which extra anions balance (two H₂O in an oxide). Restraints kept it within 21 Å, the anions apart, and each hydrogen on an anion near its face. That potential, with D3's dispersion, laid the sheet on the film and set the stack's height. Then r²SCAN+rVV10 relaxed its atoms for up to about eight steps at Γ, and r²SCAN at one other k-point lined up the sheet and the film's middle by the potentials at their atoms. The insulator's edges are medians over 6 cells of the glass alone, which PET-MAD quenched and r²SCAN relaxed. They are from PBE0 with 1/ε∞ of exact exchange, in one snapshot of PET-MAD's zero-point and 300 K vibrations. The sheet is cut from the 2H crystal, as r²SCAN+rVV10 relaxes that. Its edges are the free sheet's in HSE06, each moved as spin–orbit coupling moves r²SCAN's. The code is our DFT code, but for the crystal, the spin–orbit shifts and the glass's ε∞, which are VASP's.", "check_against_measurements": {"summary": "This method failed its check, against 20 barriers for holes by photoemission on MoS₂ and WS₂ of one or more layers. A change of insulator was 1.31 eV off (root mean square), where 0.5 was allowed and predicting no change gives 1.28. The values were 1.0 eV off, and the worst, one each of TiO₂ and ZnO, 2.5 eV. Three changes of channel on silica were 0.95 eV off, against 0.57. Six conduction edges by internal photoemission were from 0.4 eV too low to 1.4 eV too high. These figures are from before hydrogen was tethered to the anions in the melt. The channel's gap, which the barrier for electrons subtracts, is unchecked, as are the density, the permittivity and the bonds.", "properties": {}}, "caveats": ["The barriers rest on the dipoles of the film's faces, which the potential and the assumed amount of hydrogen set, and the standard errors leave that out. The potential feels no long-range field, and nothing keeps a film unpolarised. So a stack's barriers are for the film's middle, between faces whose own can differ by 2 eV. An insulator that is grown on a sheet may meet it quite differently, and its screening of the sheet's gap isn't included.", "A stack has a gap if r²SCAN gives it over 0.3 eV at its one k-point. The others are averaged in, and the mean is unsound if they are the majority.", "By our own rule, a cell is partly crystallised if its cations' strongest Bragg peak is over half a perfect crystal's. Glassy ones have 0.15 to 0.4 of it, and some lie between.", "The hybrid's gaps of these glasses can miss those of real films by about 2 eV either way. Silica's is 9.9 eV against a measured 8.9 (Afanas'ev and Stesmans, 2000).", "The quick quench leaves defects in some films, such as molecules of water, or silicon with under four anions."], "this_stack": {"electron_barrier_ev": -0.27, "hole_barrier_ev": 3.471, "r2scan_gap_at_one_k_point_ev": 1.382}, "mean_of_all_stacks": {"electron_barrier_ev": 0.039, "hole_barrier_ev": 3.161, "percent_with_a_gap": 100.0}, "partly_crystallised": false, "strongest_bragg_peak_of_the_cations": 0.218, "closest_pair_across_without_hydrogen": {"atoms": "Se–O", "angstrom": 2.85}, "hydrogens_on_no_anion": 0, "oxygens_with_two_or_more_hydrogens": 2, "quench_ps": 14.7, "structure_from_learned_potential": {"lattice_angstrom": [[11.46, 0.0, 0.0], [-5.73, 9.924, 0.0], [0.0, 0.0, 25.649]], "sites_fractional": [["Mo", 0.1742, 0.6915, 0.0638], ["Se", 0.8411, 0.3579, 0.9986], ["Se", 0.8404, 0.355, 0.1274], ["Mo", 0.3401, 0.0227, 0.0637], ["Se", 0.0064, 0.6899, 0.9997], ["Se", 0.0072, 0.6896, 0.1291], ["Mo", 0.1732, 0.1889, 0.0633], ["Se", 0.8417, 0.8571, 0.9991], ["Se", 0.8399, 0.8568, 0.1286], ["Mo", 0.3415, 0.5247, 0.0627], ["Se", 0.007, 0.1897, 0.9988], ["Se", 0.0069, 0.1902, 0.128], ["Mo", 0.508, 0.8591, 0.0616], ["Se", 0.1746, 0.5262, 0.9991], ["Se", 0.1751, 0.524, 0.1279], ["Mo", 0.5055, 0.3549, 0.0644], ["Se", 0.1732, 0.0219, 0.9992], ["Se", 0.1738, 0.0233, 0.1284], ["Mo", 0.6749, 0.6913, 0.0634], ["Se", 0.3406, 0.356, 0.9988], ["Se", 0.3388, 0.3568, 0.1274], ["Mo", 0.8408, 0.0232, 0.0633], ["Se", 0.5088, 0.6905, 0.9978], ["Se", 0.5087, 0.6949, 0.1251], ["Mo", 0.6738, 0.1899, 0.0629], ["Se", 0.3389, 0.8571, 0.9983], ["Se", 0.3422, 0.8571, 0.1277], ["Mo", 0.841, 0.523, 0.0646], ["Se", 0.5059, 0.1896, 0.999], ["Se", 0.5075, 0.1892, 0.1285], ["Mo", 0.0068, 0.8562, 0.0643], ["Se", 0.6721, 0.5201, 0.0009], ["Se", 0.6732, 0.5238, 0.1289], ["Mo", 0.0076, 0.3572, 0.0631], ["Se", 0.6761, 0.0253, 0.9977], ["Se", 0.6735, 0.0232, 0.1272], ["Ga", 0.0012, 0.6049, 0.7769], ["O", 0.372, 0.6587, 0.8699], ["Ga", 0.4659, 0.6881, 0.3305], ["Ga", 0.9723, 0.2008, 0.3909], ["O", 0.8799, 0.4519, 0.3324], ["Ga", 0.4801, 0.6772, 0.8106], ["O", 0.0855, 0.8894, 0.3584], ["O", 0.2449, 0.3076, 0.7346], ["Ga", 0.6781, 0.1236, 0.5528], ["Ga", 0.156, 0.1329, 0.7654], ["O", 0.0063, 0.7378, 0.5572], ["O", 0.9793, 0.4923, 0.5158], ["O", 0.4904, 0.2142, 0.6433], ["O", 0.5878, 0.0454, 0.6925], ["O", 0.7625, 0.7169, 0.5917], ["O", 0.6546, 0.3276, 0.8605], ["Ga", 0.6507, 0.3638, 0.4934], ["O", 0.2814, 0.5527, 0.4779], ["O", 0.4742, 0.7918, 0.759], ["Ga", 0.1046, 0.564, 0.6651], ["O", 0.8974, 0.0588, 0.863], ["O", 0.1341, 0.374, 0.8938], ["O", 0.1585, 0.4901, 0.2851], ["Ga", 0.9036, 0.1518, 0.6431], ["O", 0.1268, 0.0442, 0.2824], ["O", 0.9657, 0.25, 0.7036], ["O", 0.2668, 0.512, 0.7898], ["O", 0.325, 0.4888, 0.5891], ["O", 0.1033, 0.6965, 0.277], ["Ga", 0.4578, 0.862, 0.4065], ["O", 0.0767, 0.1921, 0.6263], ["O", 0.0058, 0.064, 0.4142], ["O", 0.4847, 0.8377, 0.4757], ["O", 0.0294, 0.9131, 0.6534], ["O", 0.3099, 0.3244, 0.4472], ["Ga", 0.4013, 0.5798, 0.6514], ["Ga", 0.136, 0.3961, 0.738], ["Ga", 0.8968, 0.4349, 0.401], ["O", 0.7758, 0.8628, 0.4658], ["O", 0.8051, 0.1541, 0.3713], ["O", 0.4189, 0.5533, 0.2149], ["Ga", 0.9438, 0.6306, 0.4955], ["O", 0.1775, 0.1695, 0.8334], ["Ta", 0.8067, 0.9314, 0.8118], ["O", 0.8328, 0.7083, 0.6935], ["O", 0.5445, 0.5621, 0.7754], ["Ga", 0.1446, 0.353, 0.5884], ["Ga", 0.4283, 0.0814, 0.3298], ["O", 0.4876, 0.0314, 0.5608], ["Ga", 0.2265, 0.3941, 0.3141], ["Ga", 0.7377, 0.6566, 0.7577], ["O", 0.0095, 0.3043, 0.8007], ["O", 0.32, 0.1372, 0.367], ["O", 0.1107, 0.2339, 0.345], ["O", 0.4697, 0.4622, 0.6669], ["Ta", 0.167, 0.8857, 0.6965], ["O", 0.5856, 0.6396, 0.3005], ["O", 0.0812, 0.3008, 0.5236], ["O", 0.0313, 0.4988, 0.731], ["O", 0.7985, 0.7107, 0.3723], ["O", 0.8602, 0.787, 0.8099], ["Ga", 0.1335, 0.0785, 0.3578], ["Ga", 0.4267, 0.2797, 0.4087], ["O", 0.5288, 0.3092, 0.7478], ["Ga", 0.0862, 0.858, 0.286], ["Ga", 0.0597, 0.2189, 0.8539], ["O", 0.3528, 0.5202, 0.3634], ["O", 0.9776, 0.6113, 0.4243], ["Ga", 0.4554, 0.3483, 0.611], ["Ta", 0.904, 0.6889, 0.6212], ["Ga", 0.515, 0.442, 0.3076], ["O", 0.4748, 0.2395, 0.4733], ["O", 0.3317, 0.735, 0.5748], ["Ga", 0.1481, 0.8995, 0.5181], ["O", 0.292, 0.2359, 0.576], ["O", 0.912, 0.7819, 0.2627], ["Ga", 0.7325, 0.3626, 0.2834], ["O", 0.5097, 0.0375, 0.3886], ["Ga", 0.856, 0.2225, 0.759], ["Ga", 0.6836, 0.153, 0.4157], ["O", 0.9682, 0.0131, 0.755], ["Ga", 0.6377, 0.6004, 0.5259], ["O", 0.3347, 0.7462, 0.3614], ["O", 0.5443, 0.7591, 0.6561], ["O", 0.1771, 0.0616, 0.4894], ["Ga", 0.6796, 0.8221, 0.6013], ["O", 0.5832, 0.8059, 0.3813], ["O", 0.7931, 0.9646, 0.6584], ["Ga", 0.279, 0.7685, 0.2969], ["O", 0.5448, 0.426, 0.3755], ["O", 0.9864, 0.8169, 0.4681], ["Ga", 0.3798, 0.504, 0.4327], ["O", 0.0496, 0.4415, 0.6121], ["O", 0.6804, 0.4926, 0.2759], ["O", 0.2309, 0.0554, 0.7265], ["Ga", 0.8898, 0.8993, 0.6979], ["O", 0.2195, 0.9809, 0.5864], ["Ta", 0.196, 0.5293, 0.8524], ["O", 0.2485, 0.8449, 0.4845], ["Ga", 0.381, 0.8665, 0.5265], ["O", 0.9646, 0.9845, 0.5503], ["Ga", 0.9762, 0.9802, 0.4791], ["O", 0.3045, 0.9399, 0.2903], ["Ta", 0.6077, 0.8989, 0.7138], ["Ga", 0.0914, 0.4357, 0.4845], ["Ga", 0.3738, 0.6263, 0.5395], ["O", 0.0178, 0.374, 0.4194], ["Ga", 0.3174, 0.2285, 0.5051], ["O", 0.5566, 0.5999, 0.4561], ["Ga", 0.9676, 0.758, 0.3997], ["O", 0.6851, 0.9592, 0.5634], ["O", 0.5679, 0.2246, 0.3001], ["O", 0.7568, 0.5543, 0.4942], ["O", 0.836, 0.5082, 0.6158], ["O", 0.5455, 0.4259, 0.5514], ["Ga", 0.4319, 0.3996, 0.7369], ["O", 0.7291, 0.2737, 0.7489], ["O", 0.5586, 0.6982, 0.5484], ["O", 0.248, 0.5393, 0.6865], ["O", 0.7124, 0.2998, 0.5444], ["O", 0.6453, 0.8045, 0.842], ["Ga", 0.5762, 0.2012, 0.704], ["O", 0.8121, 0.5468, 0.7785], ["O", 0.7407, 0.0347, 0.7699], ["Ga", 0.0086, 0.5027, 0.277], ["Ga", 0.6664, 0.9163, 0.4939], ["O", 0.7644, 0.6417, 0.8913], ["Ga", 0.1129, 0.0676, 0.5919], ["O", 0.1092, 0.7812, 0.7561], ["O", 0.415, 0.7433, 0.2679], ["O", 0.7286, 0.3294, 0.4314], ["O", 0.8135, 0.2125, 0.6042], ["O", 0.7207, 0.8186, 0.7409], ["Ga", 0.8836, 0.3945, 0.5775], ["O", 0.3325, 0.922, 0.6706], ["Ga", 0.7651, 0.6738, 0.2981], ["O", 0.3468, 0.3589, 0.2789], ["Ga", 0.3886, 0.0396, 0.6145], ["O", 0.0719, 0.7049, 0.6557], ["O", 0.0718, 0.587, 0.8394], ["O", 0.8649, 0.399, 0.2354], ["Ga", 0.6818, 0.7366, 0.4133], ["Ga", 0.6804, 0.3713, 0.7934], ["O", 0.7045, 0.0923, 0.4807], ["H", 0.205, 0.1169, 0.2656], ["H", 0.5092, 0.6003, 0.2296], ["H", 0.3779, 0.4654, 0.2346], ["H", 0.392, 0.6695, 0.2422], ["H", 0.6886, 0.4094, 0.8806], ["H", 0.7019, 0.6724, 0.8999], ["H", 0.8205, 0.6605, 0.9219], ["H", 0.8408, 0.7338, 0.8426]]}, "structure_after_r2scan": {"lattice_angstrom": [[11.46, 0.0, 0.0], [-5.73, 9.924, 0.0], [0.0, 0.0, 25.649]], "sites_fractional": [["Mo", 0.1371, 0.718, 0.059], ["Se", 0.8022, 0.385, 0.9934], ["Se", 0.802, 0.3838, 0.1233], ["Mo", 0.3017, 0.0508, 0.0589], ["Se", 0.9707, 0.7186, 0.9953], ["Se", 0.9697, 0.7174, 0.124], ["Mo", 0.1347, 0.2172, 0.0584], ["Se", 0.802, 0.8838, 0.9943], ["Se", 0.8027, 0.8852, 0.1243], ["Mo", 0.3031, 0.5513, 0.0588], ["Se", 0.9673, 0.2164, 0.994], ["Se", 0.9685, 0.2183, 0.1235], ["Mo", 0.4694, 0.8862, 0.058], ["Se", 0.1373, 0.5523, 0.9938], ["Se", 0.1356, 0.5504, 0.1238], ["Mo", 0.4675, 0.3832, 0.0597], ["Se", 0.1348, 0.0505, 0.9938], ["Se", 0.1356, 0.0516, 0.1239], ["Mo", 0.6358, 0.719, 0.0596], ["Se", 0.3034, 0.3841, 0.9943], ["Se", 0.2994, 0.3824, 0.1234], ["Mo", 0.8017, 0.0507, 0.0589], ["Se", 0.4705, 0.7186, 0.9941], ["Se", 0.4686, 0.7214, 0.1228], ["Mo", 0.6359, 0.2183, 0.0583], ["Se", 0.3022, 0.8851, 0.9937], ["Se", 0.303, 0.8849, 0.1237], ["Mo", 0.8025, 0.5506, 0.059], ["Se", 0.468, 0.2178, 0.9941], ["Se", 0.4692, 0.2168, 0.1239], ["Mo", 0.9689, 0.8848, 0.0593], ["Se", 0.6333, 0.5507, 0.9956], ["Se", 0.6361, 0.5508, 0.1239], ["Mo", 0.9687, 0.3847, 0.0583], ["Se", 0.6365, 0.052, 0.9933], ["Se", 0.6355, 0.0518, 0.1235], ["Ga", 0.0046, 0.5997, 0.776], ["O", 0.369, 0.6544, 0.8693], ["Ga", 0.4782, 0.6836, 0.3325], ["Ga", 0.9842, 0.1956, 0.3916], ["O", 0.8909, 0.4482, 0.3333], ["Ga", 0.4774, 0.6704, 0.8112], ["O", 0.098, 0.8853, 0.3605], ["O", 0.2506, 0.3019, 0.7355], ["Ga", 0.6873, 0.1167, 0.5538], ["Ga", 0.1603, 0.1263, 0.7665], ["O", 0.014, 0.7313, 0.5589], ["O", 0.9884, 0.486, 0.5173], ["O", 0.4992, 0.2094, 0.6447], ["O", 0.597, 0.0421, 0.692], ["O", 0.7701, 0.7093, 0.5919], ["O", 0.6599, 0.3124, 0.8602], ["Ga", 0.6609, 0.3571, 0.494], ["O", 0.2903, 0.5449, 0.4788], ["O", 0.479, 0.7863, 0.7578], ["Ga", 0.1159, 0.5616, 0.6655], ["O", 0.9024, 0.0523, 0.8631], ["O", 0.1369, 0.369, 0.8946], ["O", 0.1704, 0.489, 0.2871], ["Ga", 0.9129, 0.1449, 0.6444], ["O", 0.1388, 0.0379, 0.2841], ["O", 0.9734, 0.2435, 0.7048], ["O", 0.2707, 0.5086, 0.7907], ["O", 0.333, 0.4813, 0.5899], ["O", 0.1128, 0.6899, 0.2781], ["Ga", 0.4636, 0.8534, 0.409], ["O", 0.0865, 0.1871, 0.6272], ["O", 0.0179, 0.0596, 0.4159], ["O", 0.4914, 0.8286, 0.4784], ["O", 0.0332, 0.9052, 0.6548], ["O", 0.3203, 0.317, 0.4485], ["Ga", 0.4101, 0.5744, 0.6516], ["Ga", 0.1433, 0.392, 0.7389], ["Ga", 0.907, 0.4299, 0.4016], ["O", 0.7855, 0.8565, 0.4674], ["O", 0.8162, 0.1481, 0.3728], ["O", 0.4462, 0.5623, 0.2116], ["Ga", 0.9532, 0.6246, 0.4968], ["O", 0.1834, 0.167, 0.8342], ["Ta", 0.8082, 0.9222, 0.8135], ["O", 0.8363, 0.6996, 0.694], ["O", 0.5467, 0.5556, 0.776], ["Ga", 0.1524, 0.3477, 0.5894], ["Ga", 0.438, 0.0725, 0.3314], ["O", 0.4964, 0.0246, 0.5633], ["Ga", 0.238, 0.3904, 0.3141], ["Ga", 0.739, 0.6486, 0.7585], ["O", 0.0163, 0.3011, 0.8018], ["O", 0.331, 0.1308, 0.3683], ["O", 0.1238, 0.23, 0.3462], ["O", 0.4767, 0.4554, 0.6681], ["Ta", 0.1735, 0.8819, 0.6966], ["O", 0.5997, 0.6366, 0.3043], ["O", 0.0884, 0.2945, 0.5248], ["O", 0.0393, 0.4954, 0.7306], ["O", 0.8097, 0.7043, 0.3751], ["O", 0.8538, 0.7727, 0.8125], ["Ga", 0.1451, 0.0735, 0.3588], ["Ga", 0.4381, 0.2731, 0.4095], ["O", 0.5355, 0.3036, 0.7488], ["Ga", 0.0998, 0.8525, 0.2878], ["Ga", 0.0636, 0.2131, 0.856], ["O", 0.363, 0.5147, 0.3646], ["O", 0.9882, 0.6057, 0.426], ["Ga", 0.4639, 0.3425, 0.6123], ["Ta", 0.91, 0.6808, 0.6227], ["Ga", 0.5257, 0.4399, 0.3089], ["O", 0.485, 0.232, 0.4745], ["O", 0.3397, 0.7258, 0.5769], ["Ga", 0.1558, 0.8919, 0.521], ["O", 0.302, 0.2291, 0.5773], ["O", 0.9247, 0.7772, 0.2665], ["Ga", 0.7427, 0.3554, 0.2845], ["O", 0.5184, 0.0295, 0.3909], ["Ga", 0.8626, 0.2156, 0.7601], ["Ga", 0.693, 0.1469, 0.4162], ["O", 0.9734, 0.0034, 0.757], ["Ga", 0.6466, 0.5933, 0.5274], ["O", 0.3426, 0.7384, 0.3634], ["O", 0.5535, 0.7527, 0.6567], ["O", 0.1861, 0.0555, 0.4937], ["Ga", 0.6886, 0.8158, 0.6019], ["O", 0.5917, 0.7997, 0.3848], ["O", 0.801, 0.9584, 0.6593], ["Ga", 0.2877, 0.7571, 0.2979], ["O", 0.5529, 0.4222, 0.3773], ["O", 0.9971, 0.8118, 0.4697], ["Ga", 0.39, 0.4964, 0.4334], ["O", 0.0584, 0.4366, 0.6132], ["O", 0.6907, 0.4859, 0.2779], ["O", 0.237, 0.0516, 0.7269], ["Ga", 0.895, 0.8913, 0.6997], ["O", 0.2267, 0.9732, 0.5905], ["Ta", 0.1936, 0.5222, 0.8531], ["O", 0.2574, 0.8386, 0.4875], ["Ga", 0.3901, 0.8595, 0.5294], ["O", 0.9714, 0.9792, 0.552], ["Ga", 0.9848, 0.9735, 0.4806], ["O", 0.3142, 0.9304, 0.2926], ["Ta", 0.6143, 0.8938, 0.7136], ["Ga", 0.1003, 0.4297, 0.4853], ["Ga", 0.3829, 0.6193, 0.5399], ["O", 0.0272, 0.3682, 0.4205], ["Ga", 0.3294, 0.2232, 0.5063], ["O", 0.5657, 0.593, 0.4581], ["Ga", 0.9796, 0.7531, 0.4012], ["O", 0.6923, 0.9516, 0.5639], ["O", 0.5819, 0.2169, 0.3047], ["O", 0.7664, 0.5472, 0.4963], ["O", 0.8435, 0.5006, 0.6172], ["O", 0.5528, 0.4183, 0.5523], ["Ga", 0.4375, 0.3931, 0.7382], ["O", 0.7365, 0.2677, 0.7496], ["O", 0.5658, 0.6893, 0.5504], ["O", 0.2574, 0.5346, 0.6871], ["O", 0.7211, 0.2928, 0.5456], ["O", 0.6425, 0.8014, 0.8411], ["Ga", 0.5846, 0.1965, 0.7052], ["O", 0.8157, 0.5392, 0.7769], ["O", 0.7473, 0.0277, 0.7693], ["Ga", 0.018, 0.4965, 0.277], ["Ga", 0.675, 0.9101, 0.4943], ["O", 0.7954, 0.6141, 0.8886], ["Ga", 0.1228, 0.064, 0.5919], ["O", 0.1105, 0.777, 0.756], ["O", 0.4294, 0.7394, 0.2704], ["O", 0.7389, 0.3235, 0.4325], ["O", 0.8239, 0.2058, 0.6049], ["O", 0.7256, 0.8118, 0.7416], ["Ga", 0.892, 0.3875, 0.5787], ["O", 0.3409, 0.916, 0.6732], ["Ga", 0.7771, 0.6667, 0.3006], ["O", 0.3605, 0.3614, 0.2781], ["Ga", 0.3982, 0.0337, 0.6171], ["O", 0.0803, 0.7004, 0.6563], ["O", 0.0693, 0.5795, 0.8392], ["O", 0.8741, 0.3886, 0.2365], ["Ga", 0.6913, 0.7291, 0.4148], ["Ga", 0.6874, 0.3652, 0.7945], ["O", 0.712, 0.0855, 0.4816], ["H", 0.2111, 0.1108, 0.265], ["H", 0.5393, 0.6058, 0.2228], ["H", 0.4041, 0.4753, 0.2313], ["H", 0.4178, 0.6742, 0.2423], ["H", 0.7024, 0.3896, 0.8831], ["H", 0.7327, 0.6249, 0.9107], ["H", 0.8715, 0.636, 0.9114], ["H", 0.8395, 0.7156, 0.8445]]}, "definitions": "The barrier for holes is the channel's valence edge less the insulator's, and that for electrons is the insulator's conduction edge less the channel's. By our own rule, the glass's valence edge passes over one filled level for every 20 anions, which in oxides usually puts it 0.2 to 0.7 eV under the highest, and with nitrogen can put it further. Its conduction edge passes over up to as many empty levels that are spread over fewer than ten atoms.", "run_times": ["r²SCAN and HSE06 on the channel in our DFT code, 2 runs (3 to 12 atoms): 10 to 58 s each on 16 vCPUs (AMD EPYC).", "melt, quench and vibrations of the glass with PET-MAD, 6 runs (120 atoms): 2,611 to 5,065 s each on 4 vCPUs (AMD EPYC).", "r²SCAN relaxation of the glass in our DFT code, 6 runs (120 atoms): 136 to 478 s each on 16 vCPUs (AMD EPYC, Intel Xeon).", "levels of the glass in our DFT code, once with HSE06 and twice with dielectric-dependent PBE0, 6 runs (120 atoms): 366 to 683 s each on 16 vCPUs (AMD EPYC).", "melt and quench of the film with PET-MAD, 16 runs (152 atoms): 1,790 to 2,991 s each on 4 vCPUs (AMD EPYC).", "relaxation of the sheet on the film with PET-MAD and D3, 16 runs (188 atoms): 511 to 848 s each on 4 vCPUs (AMD EPYC).", "r²SCAN+rVV10 relaxation of the stack in our DFT code, 16 runs (188 atoms): 92 to 250 s each on 16 vCPUs (AMD EPYC, Intel Xeon)."]}